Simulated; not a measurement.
{"formula": "Ba2YGaTe5", "space_group": "Cmc2_1", "property": "Seebeck coefficient against doping and temperature", "of": {"carriers": "holes"}, "method": {"name": "Boltzmann equation at a constant relaxation time, on r²SCAN's bands with spin–orbit coupling and without rVV10", "program": "The DFT code and BoltzTraP2 26.3.1", "known_error": "In our tests on 18 doped crystals with gaps under 1 eV in r²SCAN, it missed 76 measured coefficients by 24 μV/K in the median, and nine in ten by under 100. Our checks add no k-points between the lines that a note describes, so a value can occasionally be off by several times what they show, above all where many bands cross near an edge, as in a supercell."}, "notes": ["The undoped values hang on the gap, and the coefficient above all on the assumption that electrons and holes have the same relaxation time. At 300 K they hold only for a perfect crystal, since a real one's defects can outnumber so few carriers.", "Each mass is that of one parabolic band with as many holes and the same conductivity or Seebeck coefficient. Those are of the holes alone, and count the undoped crystal's own among them.", "The values without an axis are for grains of all orientations side by side.", "While one sign of carrier conducts, the coefficient depends on how the relaxation time changes with energy, and not on its length. The second set of values has scattering in proportion to the density of states, which in doped crystals missed measurements by more, nearly always falling short, and sometimes had the wrong sign.", "Doping only moves the Fermi level in the static crystal's bands, which is crude at 10²¹ per cm³. Phonon drag and polarons are left out, and whether the crystal can be so doped or so heated isn't calculated.", "The remaining notes are on the crystal's structure and ground state.", "Without spin–orbit coupling, a narrow gap in r²SCAN+rVV10 of a compound of Sb, Te, Hg or Tl can be too wide as well as too narrow.", "With spin–orbit coupling a gap in r²SCAN+rVV10 is usually too narrow, so it needn't be nearer the real one than the gap without."], "caution": "Some of these results are doubtful; see the notes after them.", "values": {"net_doping_per_cm3": [1e+18, 1e+19, 1e+20, 1e+21], "seebeck_coefficient_microvolt_per_K": {"300 K": [414, 229, 104, 22], "600 K": [426, 347, 177, 48], "900 K": [-97, 299, 225, 72]}, "seebeck_coefficient_with_scattering_by_density_of_states_microvolt_per_K": {"300 K": [333, 149, 41, -8], "600 K": [239, 252, 95, -4], "900 K": [-233, 118, 139, 10]}, "seebeck_coefficient_by_axis_microvolt_per_K": {"a": {"300 K": [417, 234, 116, 32], "600 K": [322, 362, 194, 69], "900 K": [-262, 214, 248, 103]}, "b": {"300 K": [402, 216, 89, 20], "600 K": [510, 330, 163, 35], "900 K": [416, 385, 211, 50]}, "c": {"300 K": [443, 258, 117, null], "600 K": [414, 360, 178, null], "900 K": [-105, 290, 217, null]}}, "conductivity_over_relaxation_time_1e18_per_ohm_m_s": {"300 K": [0.049, 0.46, 3.7, 22], "600 K": [0.043, 0.37, 3.3, 20], "900 K": [0.24, 0.36, 2.9, 18]}, "conductivity_over_relaxation_time_by_axis_1e18_per_ohm_m_s": {"a": {"300 K": [0.04, 0.37, 3.2, 25], "600 K": [0.042, 0.33, 3.1, 24], "900 K": [0.39, 0.39, 2.9, 23]}, "b": {"300 K": [0.079, 0.73, 4.9, 26], "600 K": [0.056, 0.52, 4.3, 23], "900 K": [0.13, 0.42, 3.5, 20]}, "c": {"300 K": [0.029, 0.29, 2.9, null], "600 K": [0.032, 0.27, 2.6, null], "900 K": [0.19, 0.27, 2.2, null]}}, "undoped_seebeck_coefficient_microvolt_per_K": {"300 K": -342, "600 K": -217, "900 K": -172}, "undoped_seebeck_coefficient_with_scattering_by_density_of_states_microvolt_per_K": {"300 K": -591, "600 K": -346, "900 K": -263}, "undoped_seebeck_coefficient_by_axis_microvolt_per_K": {"a": {"300 K": -644, "600 K": -404, "900 K": -310}, "b": {"300 K": 578, "600 K": 442, "900 K": 397}, "c": {"300 K": -551, "600 K": -261, "900 K": -173}}, "undoped_conductivity_over_relaxation_time_1e18_per_ohm_m_s": {"300 K": 7.5e-05, "600 K": 0.027, "900 K": 0.25}, "undoped_conductivity_over_relaxation_time_by_axis_1e18_per_ohm_m_s": {"a": {"300 K": 0.00011, "600 K": 0.044, "900 K": 0.45}, "b": {"300 K": 5.1e-05, "600 K": 0.014, "900 K": 0.11}, "c": {"300 K": 6.6e-05, "600 K": 0.023, "900 K": 0.2}}, "undoped_carriers_of_each_sign_per_cm3": {"300 K": 480000000000000.0, "600 K": 2.1e+17, "900 K": 2.3e+18}, "fermi_level_below_the_valence_band_top_eV": {"300 K": [-0.06, 0.01, 0.11, 0.35], "600 K": [-0.19, -0.07, 0.08, 0.34], "900 K": [-0.27, -0.16, 0.03, 0.31]}, "conductivity_mass_in_electron_masses": {"300 K": [0.57, 0.61, 0.77, 1.3], "600 K": [0.75, 0.76, 0.85, 1.4], "900 K": [0.91, 0.92, 0.99, 1.5]}, "seebeck_mass_in_electron_masses": {"300 K": [0.54, 0.57, 0.82, 0.72], "600 K": [0.73, 0.75, 0.84, 0.8], "900 K": [0.82, 0.83, 0.86, 0.83]}, "highest_power_factor_over_relaxation_time_1e10_W_per_m_K2_s": {"300 K": 4.1, "600 K": 11, "900 K": 17}, "doping_at_that_power_factor_per_cm3": {"300 K": 1e+20, "600 K": 2e+20, "900 K": 3e+20}, "seebeck_coefficient_at_that_power_factor_microvolt_per_K": {"300 K": 89, "600 K": 138, "900 K": 159}, "with_a_coefficient_of_at_least_100_microvolt_per_K": {"highest_power_factor_over_relaxation_time_1e10_W_per_m_K2_s": {"300 K": 4.0}, "doping_at_that_power_factor_per_cm3": {"300 K": 1e+20}, "seebeck_coefficient_at_that_power_factor_microvolt_per_K": {"300 K": 101}}, "gap_of_these_bands_eV": 0.49}, "structure": {"cell": {"a": 4.467, "b": 20.16, "c": 14.149}, "sites": [["Ba", "4a", 0, 0.1215, 0], ["Ba", "4a", 0, 0.1268, 0.3612], ["Y", "4a", 0, 0.204, 0.6625], ["Ga", "4a", 0, 0.4405, 0.2609], ["Te", "4a", 0, 0.0439, 0.653], ["Te", "4a", 0, 0.2969, 0.0175], ["Te", "4a", 0, 0.3126, 0.3168], ["Te", "4a", 0, 0.3518, 0.6795], ["Te", "4a", 0, 0.4984, 0.9207]], "relaxed_in": "r²SCAN+rVV10", "starting_structure": "a measured one from the Crystallography Open Database"}, "ground_state": {"method": "r²SCAN+rVV10", "program": "dft", "energy_above_hull_meV_per_atom": 0, "magnetic_order": "none"}, "notes_on_the_results": {"notes": ["The undoped crystal's own electrons and holes change the coefficient by 10 μV/K or more up to 10¹⁸ per cm³ at 600 K and up to 10¹⁹ at 900 K, and the second set's often at heavier doping and lower temperature too. Those values, of which some even have their sign reversed, hang on the gap, and on giving electrons and holes the same relaxation time. r²SCAN usually makes a gap too narrow. HSE06 gives these bands a gap of 0.82 eV.", "The bands have a gap of 0.49 eV, against a gap of 0.72 eV without spin–orbit coupling.", "The sums count the calculated bands' states within 1.2 eV of the band edges, with BoltzTraP2's limit on the Fermi function's argument (fd._FD_XMAX) set to 60. For the second set, our script finds the mean squared velocity at each energy in bins of 0.005 meV, on up to eight randomly shifted k-meshes.", "BoltzTraP2 interpolated the bands from 163 k-points that symmetry leaves distinct, and misses further points near the edges by about 3 meV. The crystal's lattice planes lie up to 14.1 Å apart, so each k-point near a band edge was put on a line of 12 across the zone, at right angles to those planes. As a check, the sums were repeated with lines of half as many, and with a Fourier series that is smoother from one line to the next, each time with other random shifts. That changes the given tables of Seebeck coefficients and conductivities by 5% or less, with a coefficient's size taken as at least 86 μV/K and at most 500. Any that it changes by over 5%, or doesn't give, is null, as is an axis's coefficient wherever its conductivity is. So is any mass or power factor that rests on one, or itself changes by over 10%, or whose best doping isn't settled.", "The highest power factor is sought among the dopings of 10¹⁷ to 10²¹ per cm³ that give the coefficient the carriers' own sign, and leave the Fermi level within 0.5 eV of the gap. At 300 K its coefficient is under 100 μV/K in size, so the carriers' own conduction of heat would leave a poor thermoelectric."]}, "run_times": {"this_property": ["r²SCAN single point (18 atoms, 20 k-points): 29 s on 4 vCPUs (AMD EPYC).", "r²SCAN single point (18 atoms, 81 k-points): 22 s on 16 vCPUs (AMD EPYC).", "r²SCAN single point with band energies, 2 runs (18 atoms, 40 k-points): 23 s (bands at 16 k-points) and 54 s (bands at 66 k-points) on 16 vCPUs (AMD EPYC).", "r²SCAN+SOC single point with band energies, 3 runs (18 atoms, 40 k-points): from 70 s (bands at 48 k-points) to 3.8 min (bands at 20 k-points) on 16 vCPUs, summing to 6.3 min.", "r²SCAN+SOC single point with band energies (18 atoms, 40 k-points, bands at 76 k-points): 7.9 min on 16 vCPUs (Intel Xeon).", "BoltzTraP2, band interpolation and Boltzmann transport, 3 runs (18 atoms, 28 bands): from 10 s to 14 s (both of those: 163 irreducible k-points) on 4 vCPUs (AMD EPYC), summing to 36 s.", "Together these used 4.3 vCPU-hours."]}}